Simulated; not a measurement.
{"formula": "C8H4F3N", "space_group": "P2_1/c", "property": "effective masses", "method": {"name": "r²SCAN+rVV10 without spin–orbit coupling or phonons, as the bare bands' conductivity masses, averaged over each edge's carriers at 300 K", "program": "The DFT code and BoltzTraP2 26.3.1"}, "notes": ["A carrier's mass is the harmonic mean over directions.", "The distance to the next band is the least at one k-point, among the states within 0.1 eV of the edge.", "A density-of-states mass gives the effective density of states at 300 K, and can lie under the conductivity mass where a band isn't parabolic.", "Values are capped at 50 mₑ. A heavier mass is only rough, and the interpolation's noise can make it far too light.", "Coordinates of k are in the reciprocal axes of the conventional cell.", "The remaining notes are on the crystal's structure and ground state.", "In a crystal of molecules, the gap in r²SCAN+rVV10 was typically 35 to 45% narrower than by G₀W₀ in our tests."], "values": {"electron_mass_mₑ": 20, "electron_masses_by_direction_mₑ": {"at 20° from c": 17, "at 20° from the normal to the bc plane": 22, "along b": 24}, "electron_density_of_states_mass_mₑ": 13, "effective_density_of_conduction_states_at_300_K_per_cm3": 1.2e+21, "conduction_bottom_at": "near k = (0.5, 0.36, 0)", "distance_to_the_next_conduction_band_eV": 0.0, "hole_mass_mₑ": 3.5, "hole_masses_by_direction_mₑ": {"along a": 1.3, "along b": 18, "normal to the ab plane": "over 50"}, "hole_density_of_states_mass_mₑ": 7.8, "effective_density_of_valence_states_at_300_K_per_cm3": 5.4e+20, "valence_top_at": "zone-boundary point k = (0.5, 0.5, 0)", "distance_to_the_next_valence_band_eV": 0.0}, "structure": {"cell": {"a": 7.926, "b": 5.893, "c": 15.403, "beta": 109.05}, "sites": [["C", "4e", 0.1589, 0.2392, 0.071], ["C", "4e", 0.1654, 0.1869, 0.4162], ["C", "4e", 0.2034, 0.1166, 0.5075], ["C", "4e", 0.2115, 0.0487, 0.3549], ["C", "4e", 0.2838, 0.5937, 0.037], ["C", "4e", 0.2931, 0.6593, 0.8847], ["C", "4e", 0.3274, 0.7315, 0.9747], ["C", "4e", 0.3415, 0.6936, 0.317], ["H", "4e", 0.0982, 0.1528, 0.894], ["H", "4e", 0.1837, 0.1012, 0.2842], ["H", "4e", 0.3106, 0.6482, 0.1074], ["H", "4e", 0.3877, 0.6049, 0.4966], ["N", "4e", 0.1241, 0.1209, 0.1226], ["F", "4e", 0.1957, 0.6113, 0.2517], ["F", "4e", 0.4359, 0.6915, 0.7728], ["F", "4e", 0.4404, 0.5131, 0.3572]], "relaxed_in": "r²SCAN+rVV10", "starting_structure": "a measured one from the Crystallography Open Database"}, "ground_state": {"method": "r²SCAN+rVV10", "program": "dft", "energy_above_hull_meV_per_atom": 314, "magnetic_order": "none"}, "notes_on_the_results": {"notes": ["The valence band comes within 0.02 eV of its top at a point near k = (0.5, 0.36, 0) too.", "Holes, whose edge lies at the zone-boundary point k = (0.5, 0.5, 0): 1.27 mₑ along a, 17.9 along b and 190 normal to the ab plane, with a harmonic mean of 3.53. Their band comes within 0.02 eV of that edge at a point near k = (0.5, 0.36, 0), where the gap counts as direct. Their density-of-states mass, with all bands and valleys, is 7.75 mₑ. Two bands meet at the edge, to within 5 meV.", "The remaining notes are on the crystal's structure and ground state.", "Its volume ends 7% smaller than in the measured structure from which it began. The calculation leaves out thermal and zero-point expansion."], "on_the_method": {"known_error": "We have no test on crystals of molecules or on bands as narrow as its electrons' and holes', whose masses depend strongly on the functional, and whose real carriers often hop as small polarons."}}, "run_times": {"this_property": ["r²SCAN+rVV10 single point with band energies, 6 runs (64 atoms, 18 k-points): from 16 s (bands at 2 k-points) to 3.1 min (bands at 236 k-points) on 16 vCPUs, summing to 7.2 min.", "BoltzTraP2, band interpolation and Boltzmann transport (64 atoms, 10 bands, 477 irreducible k-points): 5 s on 4 vCPUs (AMD EPYC).", "Together these used 1.9 vCPU-hours."]}}